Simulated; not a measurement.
{"material": "amorphous Zr₀.₇La₀.₃O₁.₈₅ on monolayer MoS₂", "family": "amorphous insulators on monolayer channels", "design": {"channel": "MoS2", "host": "Zr", "guest": "La", "share": 0.3, "nitrogen": 0}, "what": "one periodic stack of amorphous Zr₀.₇La₀.₃O₁.₈₅ and monolayer MoS₂, with two interfaces", "formula": "La12Mo12Zr28H8O78S24", "method": "A stack is periodic, with one perfect trigonal prismatic sheet of 12 formula units between the two faces of a film of the insulator. The film was melted and quenched alone by the learned potential PET-MAD, with every mass set to 25 u, and four hydrogens on each face, which extra anions balance (two H₂O in an oxide). Restraints kept it within 21 Å, the anions apart, and each hydrogen on an anion near its face. That potential, with D3's dispersion, laid the sheet on the film and set the stack's height. Then r²SCAN+rVV10 relaxed its atoms for up to about eight steps at Γ, and r²SCAN at one other k-point lined up the sheet and the film's middle by the potentials at their atoms. The insulator's edges are medians over 6 cells of the glass alone, which PET-MAD quenched and r²SCAN relaxed. They are from PBE0 with 1/ε∞ of exact exchange, in one snapshot of PET-MAD's zero-point and 300 K vibrations. The sheet is cut from the 2H crystal, as r²SCAN+rVV10 relaxes that. Its edges are the free sheet's in HSE06, each moved as spin–orbit coupling moves r²SCAN's. The code is our DFT code, but for the crystal, the spin–orbit shifts and the glass's ε∞, which are VASP's.", "check_against_measurements": {"summary": "This method failed its check, against 20 barriers for holes by photoemission on MoS₂ and WS₂ of one or more layers. A change of insulator was 1.31 eV off (root mean square), where 0.5 was allowed and predicting no change gives 1.28. The values were 1.0 eV off, and the worst, one each of TiO₂ and ZnO, 2.5 eV. Three changes of channel on silica were 0.95 eV off, against 0.57. Six conduction edges by internal photoemission were from 0.4 eV too low to 1.4 eV too high. These figures are from before hydrogen was tethered to the anions in the melt. The channel's gap, which the barrier for electrons subtracts, is unchecked, as are the density, the permittivity and the bonds.", "properties": {}}, "caveats": ["The barriers rest on the dipoles of the film's faces, which the potential and the assumed amount of hydrogen set, and the standard errors leave that out. The potential feels no long-range field, and nothing keeps a film unpolarised. So a stack's barriers are for the film's middle, between faces whose own can differ by 2 eV. An insulator that is grown on a sheet may meet it quite differently, and its screening of the sheet's gap isn't included.", "A stack has a gap if r²SCAN gives it over 0.3 eV at its one k-point. The others are averaged in, and the mean is unsound if they are the majority.", "By our own rule, a cell is partly crystallised if its cations' strongest Bragg peak is over half a perfect crystal's. Glassy ones have 0.15 to 0.4 of it, and some lie between.", "The hybrid's gaps of these glasses can miss those of real films by about 2 eV either way. Silica's is 9.9 eV against a measured 8.9 (Afanas'ev and Stesmans, 2000).", "The quick quench leaves defects in some films, such as molecules of water, or silicon with under four anions."], "against_photoemission": "This very pair wasn't compared. In the check's ZrO₂ on monolayer MoS₂, the barrier for holes is 1.51 eV below one group's measured value. In the check's ZrO₂ on multilayer MoS₂, the barrier for holes is 0.23 eV above one group's measured value. Those two groups' measurements conflict by about 1.7 eV, once the calculated change with thickness is allowed for. This design may miss by another amount.", "this_stack": {"electron_barrier_ev": 2.63, "hole_barrier_ev": 1.005, "r2scan_gap_at_one_k_point_ev": 2.015}, "mean_of_all_stacks": {"electron_barrier_ev": 2.478, "hole_barrier_ev": 1.16, "percent_with_a_gap": 100.0}, "partly_crystallised": false, "strongest_bragg_peak_of_the_cations": 0.263, "closest_pair_across_without_hydrogen": {"atoms": "S–O", "angstrom": 2.92}, "hydrogens_on_no_anion": 0, "oxygens_with_two_or_more_hydrogens": 0, "quench_ps": 14.7, "structure_from_learned_potential": {"lattice_angstrom": [[11.0, 0.0, 0.0], [-5.5, 9.526, 0.0], [0.0, 0.0, 23.251]], "sites_fractional": [["Mo", 0.162, 0.661, 0.0614], ["S", 0.8298, 0.327, 0.994], ["S", 0.8274, 0.3256, 0.1271], ["Mo", 0.3286, 0.9936, 0.0601], ["S", 0.9967, 0.6631, 0.9954], ["S", 0.9947, 0.6603, 0.1282], ["Mo", 0.1611, 0.1596, 0.0607], ["S", 0.8292, 0.8262, 0.9934], ["S", 0.8267, 0.8262, 0.1272], ["Mo", 0.3279, 0.4934, 0.0605], ["S", 0.9956, 0.1602, 0.9926], ["S", 0.9949, 0.1602, 0.1272], ["Mo", 0.4924, 0.8249, 0.0592], ["S", 0.1607, 0.4942, 0.994], ["S", 0.1615, 0.493, 0.1278], ["Mo", 0.495, 0.3259, 0.0602], ["S", 0.1611, 0.993, 0.9942], ["S", 0.1631, 0.9945, 0.1281], ["Mo", 0.6613, 0.6597, 0.0603], ["S", 0.3272, 0.326, 0.9946], ["S", 0.3302, 0.3276, 0.1268], ["Mo", 0.8291, 0.9932, 0.0595], ["S", 0.4941, 0.6581, 0.993], ["S", 0.4947, 0.6608, 0.1269], ["Mo", 0.6603, 0.1605, 0.0592], ["S", 0.3263, 0.8267, 0.9932], ["S", 0.3295, 0.8281, 0.1273], ["Mo", 0.8285, 0.4936, 0.0608], ["S", 0.494, 0.1602, 0.9924], ["S", 0.4955, 0.1602, 0.1266], ["Mo", 0.995, 0.8274, 0.0615], ["S", 0.6605, 0.4931, 0.994], ["S", 0.6613, 0.4929, 0.1272], ["Mo", 0.9954, 0.3259, 0.0606], ["S", 0.6609, 0.9926, 0.9929], ["S", 0.6584, 0.9928, 0.1244], ["O", 0.52, 0.1281, 0.823], ["Zr", 0.6059, 0.9994, 0.8195], ["O", 0.4506, 0.2177, 0.2662], ["Zr", 0.7764, 0.0633, 0.3146], ["O", 0.0067, 0.4226, 0.5378], ["Zr", 0.1338, 0.0294, 0.6539], ["O", 0.4715, 0.0597, 0.6811], ["O", 0.8839, 0.5948, 0.265], ["O", 0.2084, 0.1761, 0.4578], ["O", 0.1014, 0.9758, 0.3826], ["Zr", 0.0565, 0.4624, 0.4488], ["O", 0.9408, 0.8737, 0.2618], ["O", 0.8838, 0.5678, 0.5905], ["O", 0.9355, 0.7316, 0.783], ["O", 0.7752, 0.2531, 0.302], ["O", 0.1903, 0.8885, 0.7121], ["Zr", 0.1485, 0.7829, 0.7983], ["Zr", 0.8344, 0.3463, 0.5908], ["Zr", 0.2289, 0.5319, 0.567], ["O", 0.1518, 0.895, 0.4841], ["O", 0.4478, 0.6984, 0.4294], ["O", 0.0803, 0.85, 0.6094], ["O", 0.1351, 0.3623, 0.8612], ["La", 0.314, 0.2879, 0.5426], ["O", 0.8944, 0.9367, 0.4533], ["O", 0.4373, 0.6855, 0.5693], ["La", 0.8486, 0.023, 0.5538], ["Zr", 0.7526, 0.7342, 0.7692], ["Zr", 0.9047, 0.4756, 0.3226], ["Zr", 0.6046, 0.7094, 0.6262], ["Zr", 0.1582, 0.3733, 0.3046], ["Zr", 0.1012, 0.7374, 0.547], ["O", 0.3412, 0.3163, 0.3582], ["O", 0.6858, 0.0962, 0.7398], ["Zr", 0.7817, 0.6868, 0.2964], ["O", 0.2608, 0.313, 0.2512], ["La", 0.4231, 0.403, 0.6916], ["O", 0.6544, 0.4045, 0.3306], ["O", 0.2712, 0.4117, 0.7586], ["O", 0.211, 0.9841, 0.821], ["O", 0.384, 0.9048, 0.5735], ["O", 0.6445, 0.9048, 0.4888], ["O", 0.6912, 0.158, 0.5435], ["O", 0.3904, 0.9198, 0.4421], ["O", 0.5542, 0.229, 0.4137], ["La", 0.132, 0.1768, 0.8101], ["Zr", 0.6571, 0.4608, 0.4176], ["La", 0.3249, 0.7798, 0.3497], ["Zr", 0.0359, 0.132, 0.416], ["O", 0.1594, 0.6372, 0.6183], ["O", 0.0771, 0.1066, 0.5879], ["O", 0.9493, 0.957, 0.6995], ["O", 0.6086, 0.5851, 0.2514], ["O", 0.6866, 0.919, 0.6387], ["O", 0.7092, 0.3978, 0.4999], ["La", 0.1956, 0.0413, 0.2865], ["O", 0.5263, 0.2977, 0.744], ["O", 0.7743, 0.7697, 0.5708], ["O", 0.7378, 0.6661, 0.463], ["La", 0.0904, 0.4111, 0.7008], ["O", 0.5813, 0.5814, 0.3721], ["O", 0.9928, 0.1535, 0.3305], ["Zr", 0.4615, 0.4038, 0.2864], ["Zr", 0.4812, 0.1164, 0.5918], ["Zr", 0.4367, 0.8234, 0.503], ["O", 0.1345, 0.3647, 0.3962], ["O", 0.7871, 0.3767, 0.7854], ["O", 0.4859, 0.4318, 0.4651], ["Zr", 0.7163, 0.2016, 0.4553], ["La", 0.9614, 0.6676, 0.6822], ["Zr", 0.3672, 0.069, 0.758], ["O", 0.8081, 0.0136, 0.2362], ["O", 0.1951, 0.8233, 0.2772], ["O", 0.3318, 0.5523, 0.3275], ["O", 0.8825, 0.2039, 0.6356], ["O", 0.7628, 0.1243, 0.8666], ["La", 0.6074, 0.3762, 0.8435], ["O", 0.6439, 0.2983, 0.6268], ["O", 0.744, 0.8665, 0.3473], ["O", 0.861, 0.6446, 0.3729], ["O", 0.2452, 0.446, 0.4911], ["O", 0.9745, 0.2103, 0.7544], ["O", 0.2163, 0.6651, 0.4991], ["O", 0.5497, 0.9822, 0.2867], ["O", 0.8538, 0.3849, 0.4124], ["O", 0.2387, 0.4021, 0.6244], ["La", 0.9275, 0.357, 0.8577], ["O", 0.5112, 0.8098, 0.8677], ["O", 0.0966, 0.5979, 0.3822], ["O", 0.3661, 0.3279, 0.8599], ["O", 0.5951, 0.5802, 0.8103], ["O", 0.129, 0.6259, 0.742], ["Zr", 0.6871, 0.2714, 0.7149], ["Zr", 0.5647, 0.1814, 0.327], ["O", 0.4125, 0.1453, 0.5145], ["O", 0.3569, 0.0283, 0.3508], ["Zr", 0.3665, 0.4772, 0.4121], ["O", 0.6647, 0.0713, 0.3866], ["O", 0.0447, 0.4507, 0.277], ["Zr", 0.3152, 0.0594, 0.4369], ["O", 0.7259, 0.9012, 0.7748], ["O", 0.1627, 0.6532, 0.862], ["La", 0.3634, 0.806, 0.6791], ["O", 0.7154, 0.652, 0.6913], ["O", 0.9504, 0.6472, 0.4888], ["O", 0.5535, 0.5054, 0.5928], ["O", 0.4578, 0.6521, 0.6893], ["O", 0.3763, 0.8769, 0.7779], ["O", 0.2455, 0.1596, 0.727], ["O", 0.8801, 0.4178, 0.6772], ["O", 0.912, 0.1966, 0.4618], ["Zr", 0.8273, 0.0482, 0.7033], ["Zr", 0.9685, 0.8004, 0.4348], ["Zr", 0.7308, 0.5719, 0.5438], ["O", 0.8284, 0.4979, 0.8872], ["Zr", 0.6647, 0.7856, 0.4239], ["O", 0.3432, 0.175, 0.6225], ["La", 0.3489, 0.5508, 0.8378], ["H", 0.7559, 0.9902, 0.2008], ["H", 0.1136, 0.7483, 0.2582], ["H", 0.8999, 0.9301, 0.2475], ["H", 0.5346, 0.9703, 0.2457], ["H", 0.3377, 0.302, 0.8996], ["H", 0.1861, 0.6901, 0.9006], ["H", 0.8576, 0.5599, 0.9198], ["H", 0.5654, 0.8167, 0.9014]]}, "structure_after_r2scan": {"lattice_angstrom": [[11.0, 0.0, 0.0], [-5.5, 9.526, 0.0], [0.0, 0.0, 23.251]], "sites_fractional": [["Mo", 0.1531, 0.6217, 0.0653], ["S", 0.8213, 0.2898, 0.9976], ["S", 0.8192, 0.2871, 0.1319], ["Mo", 0.32, 0.955, 0.0645], ["S", 0.987, 0.6233, 0.999], ["S", 0.9869, 0.6213, 0.1327], ["Mo", 0.1529, 0.1213, 0.0646], ["S", 0.8204, 0.7873, 0.9976], ["S", 0.8175, 0.7875, 0.132], ["Mo", 0.319, 0.4542, 0.0643], ["S", 0.9868, 0.1216, 0.9969], ["S", 0.9869, 0.1215, 0.1314], ["Mo", 0.4843, 0.7862, 0.0628], ["S", 0.1528, 0.4561, 0.9976], ["S", 0.1535, 0.4544, 0.1322], ["Mo", 0.4868, 0.2878, 0.0648], ["S", 0.1519, 0.9539, 0.9979], ["S", 0.1547, 0.9563, 0.1327], ["Mo", 0.6522, 0.6207, 0.0647], ["S", 0.3194, 0.287, 0.9979], ["S", 0.3204, 0.2882, 0.1315], ["Mo", 0.8199, 0.9546, 0.064], ["S", 0.4857, 0.619, 0.9963], ["S", 0.485, 0.6214, 0.131], ["Mo", 0.6532, 0.122, 0.0633], ["S", 0.3173, 0.7875, 0.9968], ["S", 0.3209, 0.7884, 0.1316], ["Mo", 0.8199, 0.455, 0.0652], ["S", 0.4858, 0.1216, 0.9966], ["S", 0.4876, 0.1212, 0.1316], ["Mo", 0.9862, 0.7885, 0.066], ["S", 0.653, 0.4543, 0.9978], ["S", 0.6527, 0.4547, 0.1325], ["Mo", 0.9868, 0.2882, 0.0646], ["S", 0.6534, 0.9543, 0.9962], ["S", 0.6488, 0.9526, 0.1287], ["O", 0.5085, 0.1283, 0.8248], ["Zr", 0.5886, 0.9921, 0.8215], ["O", 0.4568, 0.2441, 0.266], ["Zr", 0.7801, 0.0827, 0.3142], ["O", 0.0121, 0.4306, 0.5354], ["Zr", 0.1301, 0.0362, 0.6554], ["O", 0.4792, 0.0604, 0.675], ["O", 0.8893, 0.6132, 0.2583], ["O", 0.213, 0.2, 0.4592], ["O", 0.1117, 0.0001, 0.3818], ["Zr", 0.0562, 0.5078, 0.4455], ["O", 0.9488, 0.8936, 0.2629], ["O", 0.8698, 0.5907, 0.5788], ["O", 0.9308, 0.7319, 0.7814], ["O", 0.7824, 0.2723, 0.2978], ["O", 0.1911, 0.8999, 0.7075], ["Zr", 0.146, 0.7866, 0.7943], ["Zr", 0.8277, 0.3811, 0.578], ["Zr", 0.2274, 0.5429, 0.5663], ["O", 0.1589, 0.9237, 0.4834], ["O", 0.4584, 0.7107, 0.4292], ["O", 0.0682, 0.8629, 0.6047], ["O", 0.1331, 0.3505, 0.867], ["La", 0.3068, 0.293, 0.5487], ["O", 0.9025, 0.9502, 0.4531], ["O", 0.434, 0.713, 0.5753], ["La", 0.8402, 0.0359, 0.5563], ["Zr", 0.7509, 0.7394, 0.7679], ["Zr", 0.9122, 0.4945, 0.315], ["Zr", 0.596, 0.7196, 0.6285], ["Zr", 0.1588, 0.3933, 0.3097], ["Zr", 0.1207, 0.768, 0.5442], ["O", 0.3656, 0.327, 0.3673], ["O", 0.6745, 0.0944, 0.7447], ["Zr", 0.7889, 0.7027, 0.294], ["O", 0.2579, 0.3208, 0.26], ["La", 0.4306, 0.4197, 0.6971], ["O", 0.669, 0.4295, 0.3271], ["O", 0.2614, 0.415, 0.7591], ["O", 0.2088, 0.9885, 0.8158], ["O", 0.3612, 0.9109, 0.5654], ["O", 0.6487, 0.9215, 0.4855], ["O", 0.6893, 0.1653, 0.5411], ["O", 0.3931, 0.9372, 0.441], ["O", 0.5656, 0.253, 0.4119], ["La", 0.1364, 0.1748, 0.8072], ["Zr", 0.6829, 0.4815, 0.4146], ["La", 0.3445, 0.8103, 0.348], ["Zr", 0.0372, 0.1499, 0.4181], ["O", 0.1537, 0.6559, 0.6126], ["O", 0.0679, 0.1206, 0.5929], ["O", 0.9552, 0.9707, 0.7072], ["O", 0.6118, 0.6047, 0.2517], ["O", 0.691, 0.9271, 0.6417], ["O", 0.7316, 0.4081, 0.4998], ["La", 0.2054, 0.0662, 0.2866], ["O", 0.5387, 0.2961, 0.7374], ["O", 0.7437, 0.7696, 0.5636], ["O", 0.768, 0.6845, 0.4604], ["La", 0.076, 0.4133, 0.7], ["O", 0.5986, 0.5986, 0.3734], ["O", 0.9952, 0.175, 0.3326], ["Zr", 0.4645, 0.4297, 0.2923], ["Zr", 0.4797, 0.1221, 0.5887], ["Zr", 0.4403, 0.8345, 0.4999], ["O", 0.1439, 0.3891, 0.402], ["O", 0.8029, 0.3774, 0.7743], ["O", 0.5229, 0.4672, 0.4728], ["Zr", 0.7197, 0.213, 0.4536], ["La", 0.9561, 0.6789, 0.6757], ["Zr", 0.3746, 0.076, 0.7536], ["O", 0.8052, 0.0195, 0.2366], ["O", 0.2127, 0.8503, 0.2745], ["O", 0.3513, 0.5528, 0.3293], ["O", 0.8552, 0.208, 0.65], ["O", 0.741, 0.112, 0.8722], ["La", 0.618, 0.378, 0.834], ["O", 0.6384, 0.3097, 0.6209], ["O", 0.7464, 0.8863, 0.3486], ["O", 0.8795, 0.6652, 0.3675], ["O", 0.2804, 0.4686, 0.498], ["O", 0.9675, 0.2156, 0.762], ["O", 0.227, 0.676, 0.4952], ["O", 0.5535, 0.0043, 0.2831], ["O", 0.8568, 0.4077, 0.4064], ["O", 0.234, 0.4181, 0.6265], ["La", 0.919, 0.3311, 0.8509], ["O", 0.4984, 0.7998, 0.8702], ["O", 0.1141, 0.6164, 0.3707], ["O", 0.3792, 0.3329, 0.8592], ["O", 0.5878, 0.5725, 0.8022], ["O", 0.1272, 0.6376, 0.7352], ["Zr", 0.7019, 0.2715, 0.7034], ["Zr", 0.5723, 0.2052, 0.3246], ["O", 0.4222, 0.1702, 0.5123], ["O", 0.3672, 0.0512, 0.35], ["Zr", 0.3776, 0.4874, 0.4185], ["O", 0.6612, 0.0882, 0.3817], ["O", 0.0536, 0.4668, 0.2709], ["Zr", 0.3258, 0.0893, 0.435], ["O", 0.72, 0.9018, 0.7796], ["O", 0.1494, 0.6479, 0.8572], ["La", 0.3555, 0.8071, 0.6758], ["O", 0.7171, 0.6663, 0.6884], ["O", 0.9949, 0.6584, 0.4745], ["O", 0.5328, 0.5091, 0.5967], ["O", 0.4574, 0.6615, 0.6939], ["O", 0.3728, 0.8799, 0.7761], ["O", 0.257, 0.1726, 0.7262], ["O", 0.8842, 0.4436, 0.6638], ["O", 0.9014, 0.1993, 0.4597], ["Zr", 0.8204, 0.0518, 0.7099], ["Zr", 0.9848, 0.8192, 0.4313], ["Zr", 0.6943, 0.5735, 0.5401], ["O", 0.8201, 0.4661, 0.8918], ["Zr", 0.6784, 0.7997, 0.4248], ["O", 0.3353, 0.1674, 0.6219], ["La", 0.3449, 0.5431, 0.8394], ["H", 0.7349, 0.9588, 0.2095], ["H", 0.1294, 0.7747, 0.2566], ["H", 0.9072, 0.9514, 0.251], ["H", 0.5344, 0.9979, 0.2423], ["H", 0.3477, 0.2886, 0.8965], ["H", 0.1692, 0.6781, 0.8968], ["H", 0.8845, 0.5592, 0.905], ["H", 0.5627, 0.8141, 0.9012]]}, "definitions": "The barrier for holes is the channel's valence edge less the insulator's, and that for electrons is the insulator's conduction edge less the channel's. By our own rule, the glass's valence edge passes over one filled level for every 20 anions, which in oxides usually puts it 0.2 to 0.7 eV under the highest, and with nitrogen can put it further. Its conduction edge passes over up to as many empty levels that are spread over fewer than ten atoms.", "run_times": ["r²SCAN and HSE06 on the channel in our DFT code, 2 runs (3 to 12 atoms): 8 to 30 s each on 16 vCPUs (AMD EPYC, Intel Xeon).", "melt, quench and vibrations of the glass with PET-MAD, 6 runs (97 atoms): 1,274 to 2,112 s each on 4 vCPUs (AMD EPYC, Intel Xeon).", "r²SCAN relaxation of the glass in our DFT code, 6 runs (97 atoms): 145 to 419 s each on 16 vCPUs (AMD EPYC).", "levels of the glass in our DFT code, once with HSE06 and twice with dielectric-dependent PBE0, 6 runs (97 atoms): 240 to 477 s each on 16 vCPUs (AMD EPYC, Intel Xeon).", "melt and quench of the film with PET-MAD, 16 runs (126 atoms): 1,556 to 3,026 s each on 4 vCPUs (AMD EPYC).", "relaxation of the sheet on the film with PET-MAD and D3, 16 runs (162 atoms): 496 to 998 s each on 4 vCPUs (AMD EPYC).", "r²SCAN+rVV10 relaxation of the stack in our DFT code, 16 runs (162 atoms): 68 to 155 s each on 16 vCPUs (AMD EPYC, Intel Xeon)."]}